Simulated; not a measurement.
{"formula": "GaTiF6", "space_group": "P-1", "property": "surface energy and band edges", "of": {"face": "(0 1 -1)", "termination": "F, with F at 0.58 Å and GaTiF2 at 1.69 Å beneath it as cut"}, "method": {"name": "r²SCAN+U (U = 1.4 eV on Ti) on a slab", "program": "dft"}, "notes": ["The cut isn't flat, but goes round some atoms.", "The cut breaks 10.8 Ga–F (1.88 to 1.91 Å) bonds per nm², for the two new faces together.", "In the slab, the orbitals that have a U started from the crystal's own filling. The free atoms were slightly shaken. The outer ions' other fillings weren't searched, and one may lie lower.", "The slab is bare and stoichiometric. A learned potential (PET-OMat) chose its cut and starting positions, from which r²SCAN+U relaxed it, with its middle held.", "The remaining notes are on the crystal's structure and ground state.", "In our tests on five chlorides and bromides, the gap in r²SCAN with a U was up to 1.5 eV too narrow. We have tested no fluoride, whose gap may be several eV too narrow.", "r²SCAN+U can choose the wrong magnetic order, or give one to a crystal that really has none.", "A U can give moments to a compound with one d electron that really has none, as it does the metal SrVO₃, and VO₂, whose ions really pair.", "With a U, an order of the d orbitals can distort a crystal far more than it really does."], "caution": "Some of these results are doubtful; see the notes after them.", "structure": {"cell": {"a": 5.009, "b": 5.07, "c": 5.35, "alpha": 62.83, "beta": 62.18, "gamma": 60.85}, "sites": [["Ga", "1a", 0, 0, 0], ["Ti", "1h", 0.5, 0.5, 0.5], ["F", "2i", 0.1222, 0.7536, 0.7632], ["F", "2i", 0.2505, 0.6492, 0.2404], ["F", "2i", 0.3593, 0.1285, 0.7508]], "relaxed_in": "r²SCAN+U (U = 1.4 eV on Ti)", "starting_structure": "a calculated one, made by putting other elements into a structure from the Materials Project or the Crystallography Open Database and relaxing it with the learned potential PET-OMat", "slab": {"atoms": 32, "thickness_A": 10.8, "surface_cell": {"a": 5.01, "b": 7.38, "gamma": 89.7}}}, "values": {"surface_energy_J_per_m2": null, "ionisation_energy_eV": null, "electron_affinity_eV": null}, "ground_state": {"method": "r²SCAN+U", "program": "dft", "energy_above_hull_meV_per_atom": 0, "magnetic_order": "ferromagnetic", "kind_of_order_is_decided_in_this_method": false}, "notes_on_the_results": {"notes": ["The slab, or the cell that it's set against, may not have kept the crystal's state of spins and orbitals. So its figures are unreliable, and none is given as a value.", "The remaining notes are on the crystal's structure and ground state.", "The crystal's relaxation began in space group R-3 with 8 atoms in the primitive cell, and didn't keep that symmetry.", "The magnetic order is undecided, since the lowest states are too close to rank with confidence.", "The gap depends on the order: in r²SCAN+U and on the same k-points, another state, with opposed spins and no net moment, has a gap that is 0.10 eV wider."], "on_the_method": {"known_error": "None applies, since it gives no value."}}, "run_times": {"this_property": ["The learned potential PET-OMat, first guess at the structure, which DFT may not use (8 atoms): 7 s on 4 vCPUs (Intel Xeon).", "The learned potential PET-OMat, screening and relaxations of candidate slabs, 3 runs (at most 96 atoms): from 77 s (1 face) to 5.3 min (12 faces) on 16 vCPUs, summing to 8.3 min.", "r²SCAN+U relaxation in a fixed cell, 9 runs (spin-polarised): from 11 s (8 atoms, 108 k-points, 5 steps) to 1.7 min (32 atoms, 12 k-points, cell with vacuum, 8 steps) on 16 vCPUs, summing to 8.0 min.", "r²SCAN+U single point, 3 runs (8 atoms, spin-polarised): from 10 s (108 k-points) to 14 s (120 k-points) on 4 vCPUs, summing to 35 s.", "r²SCAN+U single point, 3 runs (32 atoms, 12 k-points, cell with vacuum): 11 to 15 s each on 16 vCPUs, summing to 38 s.", "r²SCAN+U single point with band energies (8 atoms, 4×4×4 k-mesh, bands at 1 k-point, spin-polarised): 9 s on 4 vCPUs (AMD EPYC).", "HSE06 single point with band energies (8 atoms, 4×4×4 k-mesh, bands at 1 k-point, spin-polarised): 29 s on 16 vCPUs (AMD EPYC).", "Together these used 4.7 vCPU-hours.", "These runs were for 3 cuts of its faces together."]}}